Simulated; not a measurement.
{"material": "amorphous SiO₂/largely crystalline HfO₂ with an oxide layer of 75% Mo and 25% Ba", "family": "dipole layers between amorphous silica and largely crystalline hafnia", "design": {"dopant": "Mo", "codopant": "Ba", "share": 25}, "added_cations_1e14_per_cm2": {"Ba": 1.81, "Mo": 5.44}, "method": "Learned potentials made this structure. NEP89 quenched the two films, and PET-MAD relaxed them, and then, with every mass set to 25 u, melted the middle of the stack at 5000 K, held it at 3200 K for 4.5 ps, cooled it to 1400 K in 9 ps and then to 100 K, and relaxed it. r²SCAN at 500 eV (PAW, Γ point, dipole correction) then relaxed it for up to 12 steps, towards 0.12 eV/Å. Atoms tagged 0 stayed where the potentials put them, and those tagged 2 moved as one body. The undoped stacks' and crystalline oxides' values were calculated beforehand in the DFT code, with the same PAW files. A threshold shift is the vacuum step of a blank, which is the same stack with a layer of HfO₂, less this stack's.", "check_against_measurements": "This method missed its check: for six elements, differences between mean shifts were 0.32 V off, where 0.25 was allowed and predicting no change gives 0.44. That supports a large change's direction, and not its size. The other quantities are unchecked. No measured shift was compared for Ba. No measured shift was compared for Mo.", "limits": "There is no silicon channel, gate metal or fixed charge, and the layer was put at the interface by hand. The potentials have no explicit long-range electrostatics. PET-MAD's energies favour large dipoles more than r²SCAN's do, so it probably exaggerates differences between layers. The slab's free faces can set its gap. The melt's height is fixed by an assumed volume for each oxide, which the added thickness mostly repeats.", "note": "This is one small glass. Its step scatters from glass to glass by 0.6 to 1.2 V, depending on the layer, so only the mean of many is a prediction. A state's shares are as the DFT code divides it among the atoms, and another division would give other shares.", "zero_of_the_shifts": "The blank only adds HfO₂ to HfO₂, which should shift nothing, yet its vacuum step lies 0.26 ± 0.05 V from that of the stack with no layer, for an unknown cause. So the zero of these shifts is unsure by about that much, and those from the blank were mostly more negative than the measured ones.", "threshold_shift_of_all_cells_V": {"mean": -0.727, "standard_error": 0.089, "cells": 125, "mean_from_the_stack_with_no_layer": -0.458}, "r2SCAN": {"vacuum_step_hafnia_less_silica_eV": 0.97, "slab_gap_eV": 1.274, "highest_filled_state_shares": {"O": 0.95, "Si": 0.0, "Hf": 0.05, "Ba": 0.0, "Mo": 0.0}, "lowest_empty_state_shares": {"O": 0.39, "Si": 0.02, "Hf": 0.0, "Ba": 0.0, "Mo": 0.59}, "threshold_shift_V": -2.811, "largest_force_left_eV_per_angstrom": 1.198, "dopants": {"Ba": {"effective_coordination_number": 6.35, "oxygen_bond_angstrom": 2.793, "share_of_its_oxygens_on_Si": 0.27, "share_of_its_oxygens_on_Hf": 0.33}, "Mo": {"effective_coordination_number": 3.72, "oxygen_bond_angstrom": 1.762, "share_of_its_oxygens_on_Si": 0.29, "share_of_its_oxygens_on_Hf": 0.21}}, "Si_O_Si_bridges": 43, "oxygens_on_one_Si": 10, "O_O_bonds": 0}, "structure_from_the_learned_potentials": {"cell_angstrom": [10.5, 10.5, 31.0], "elements": "O Si O Si O O Si Si O Si O Si O O O O Si O O O O Si Si O O O Si O O O O O Si O O O O Si O O O O Si O O Si Si Si O O O Si O O Si O O O O O O Si Si O O O O O Si Si Si Si O Hf O O Hf O O O Hf Hf O O O Hf O Hf O Hf O O Hf O O O O Hf O O O O O Hf Hf O O Hf Hf O O Hf Hf O Hf O O Hf O O O O O O O O Hf O Hf O Hf O O O O O O Hf O O O Hf Hf Hf O O O O Ba O Ba Mo Mo Mo Mo O Mo Mo O O O O O O O O O O O O O O", "tags": "0011100001111100010101111001100101010111011010111111001101100000000000111122222221121211112122221211111121212222222221211112222111221212111121111111111111111111111111111111", "positions_angstrom": [[10.264, 2.8, 5.594], [2.263, 7.018, 7.138], [3.671, 4.295, 17.905], [8.733, 1.449, 10.843], [3.389, 7.617, 11.16], [3.798, 2.827, 8.383], [10.419, 5.594, 7.633], [8.931, 3.667, 6.102], [3.517, 6.931, 6.135], [3.716, 7.223, 12.677], [4.919, 1.108, 10.303], [3.757, 2.157, 9.888], [7.465, 4.453, 12.236], [5.906, 9.167, 10.882], [2.628, 7.058, 8.718], [5.298, 7.05, 7.959], [6.586, 6.3, 8.551], [7.99, 7.742, 15.054], [7.691, 7.498, 8.616], [8.83, 6.11, 10.55], [1.378, 5.684, 6.955], [0.193, 8.559, 11.38], [6.353, 8.492, 12.275], [8.828, 2.828, 10.018], [10.202, 0.859, 10.544], [4.754, 1.205, 6.442], [3.985, 2.627, 6.778], [7.546, 0.546, 10.266], [0.878, 7.157, 10.935], [5.816, 10.239, 8.412], [1.142, 0.468, 6.224], [5.019, 8.063, 13.139], [9.658, 3.0, 8.664], [7.396, 9.449, 13.048], [2.437, 2.69, 6.23], [4.236, 9.092, 18.258], [10.167, 6.987, 8.41], [7.428, 5.741, 11.246], [4.046, 3.302, 11.012], [10.084, 8.631, 12.854], [7.506, 3.908, 5.316], [1.371, 9.656, 11.174], [6.051, 0.013, 9.969], [3.308, 9.922, 7.534], [9.762, 3.966, 13.437], [5.055, 7.336, 6.372], [1.142, 0.288, 10.031], [9.05, 7.347, 9.496], [6.342, 5.658, 10.041], [8.426, 1.906, 12.372], [9.43, 8.674, 10.329], [3.203, 4.458, 11.732], [1.452, 8.335, 6.63], [1.031, 9.946, 8.63], [2.306, 6.804, 10.258], [2.319, 1.401, 10.077], [5.306, 8.948, 6.148], [2.472, 5.226, 10.53], [7.032, 7.006, 12.184], [5.923, 6.235, 5.506], [10.247, 4.506, 8.816], [1.723, 9.815, 7.209], [6.281, 4.722, 6.077], [6.855, 5.044, 7.567], [4.933, 3.802, 6.149], [8.547, 2.899, 7.485], [9.44, 5.187, 6.412], [0.447, 2.175, 8.079], [0.943, 2.064, 6.509], [4.836, 10.209, 7.106], [8.293, 3.34, 13.116], [6.238, 1.217, 18.763], [7.554, 3.52, 17.735], [9.382, 1.335, 21.517], [0.616, 6.352, 25.62], [0.61, 8.794, 25.682], [9.365, 2.406, 25.259], [2.361, 6.401, 23.662], [4.111, 6.351, 25.619], [2.362, 1.153, 23.678], [2.361, 7.647, 25.251], [2.389, 1.377, 21.462], [6.221, 8.307, 20.862], [9.362, 9.126, 23.869], [7.695, 0.017, 21.781], [5.864, 2.406, 25.26], [2.376, 10.216, 20.194], [5.732, 1.547, 21.608], [9.993, 2.995, 16.358], [0.637, 9.066, 20.557], [5.859, 6.405, 23.661], [2.058, 5.164, 19.838], [0.614, 4.988, 24.144], [2.362, 3.871, 23.862], [7.613, 8.794, 25.684], [0.613, 3.55, 25.678], [7.639, 2.647, 21.834], [9.362, 7.649, 25.252], [1.794, 2.311, 19.688], [0.697, 7.66, 21.945], [8.992, 10.367, 15.239], [5.658, 8.851, 15.799], [4.215, 0.016, 22.031], [9.513, 6.432, 21.566], [4.112, 10.24, 24.16], [9.704, 10.42, 19.918], [9.365, 6.401, 23.665], [0.612, 3.777, 20.395], [7.614, 10.242, 24.162], [5.864, 3.876, 23.865], [7.614, 1.108, 25.637], [2.363, 2.403, 25.26], [0.612, 10.24, 24.161], [9.366, 3.872, 23.86], [7.616, 4.988, 24.141], [0.616, 1.106, 25.636], [4.111, 8.792, 25.68], [7.724, 3.967, 20.261], [4.114, 1.106, 25.635], [6.295, 5.245, 19.913], [4.069, 5.289, 22.044], [7.672, 5.474, 21.984], [6.3, 2.496, 19.747], [5.864, 9.13, 23.872], [7.616, 3.55, 25.675], [5.863, 1.157, 23.678], [5.862, 7.648, 25.251], [1.919, 7.718, 19.62], [7.723, 9.42, 19.975], [9.474, 5.125, 20.033], [4.112, 4.987, 24.143], [2.362, 9.126, 23.869], [9.158, 8.02, 20.386], [9.363, 1.152, 23.679], [0.661, 5.164, 22.014], [7.611, 6.353, 25.615], [4.049, 2.494, 21.542], [4.157, 9.102, 20.457], [4.298, 6.9, 19.827], [7.583, 0.425, 18.465], [4.112, 3.549, 25.676], [5.678, 6.382, 21.388], [3.056, 6.242, 18.507], [2.439, 6.479, 21.527], [0.044, 8.156, 15.298], [7.078, 8.294, 18.234], [0.577, 10.464, 22.061], [8.525, 5.391, 16.0], [6.046, 5.874, 14.823], [1.021, 1.796, 14.446], [0.546, 1.032, 17.789], [1.774, 8.078, 15.418], [8.405, 3.702, 16.239], [8.819, 8.996, 14.258], [0.963, 3.448, 14.092], [0.622, 2.497, 21.941], [4.113, 2.928, 16.883], [5.516, 8.226, 17.386], [2.156, 6.985, 16.752], [2.568, 7.494, 13.784], [4.889, 6.548, 17.114], [7.552, 3.191, 14.567], [2.267, 9.625, 15.894], [1.579, 4.439, 15.32], [5.283, 1.602, 17.506], [9.444, 2.621, 19.895], [5.558, 0.2, 19.901], [2.694, 2.052, 16.523], [4.028, 5.58, 12.65], [3.754, 7.925, 21.972], [2.108, 3.725, 12.663], [4.784, 3.613, 15.429]]}, "structure_after_r2SCAN": {"cell_angstrom": [10.5, 10.5, 31.0], "elements": "O Si O Si O O Si Si O Si O Si O O O O Si O O O O Si Si O O O Si O O O O O Si O O O O Si O O O O Si O O Si Si Si O O O Si O O Si O O O O O O Si Si O O O O O Si Si Si Si O Hf O O Hf O O O Hf Hf O O O Hf O Hf O Hf O O Hf O O O O Hf O O O O O Hf Hf O O Hf Hf O O Hf Hf O Hf O O Hf O O O O O O O O Hf O Hf O Hf O O O O O O Hf O O O Hf Hf Hf O O O O Ba O Ba Mo Mo Mo Mo O Mo Mo O O O O O O O O O O O O O O", "tags": "0011100001111100010101111001100101010111011010111111001101100000000000111122222221121211112122221211111121212222222221211112222111221212111121111111111111111111111111111111", "positions_angstrom": [[10.264, 2.8, 5.594], [2.263, 7.018, 7.138], [3.782, 3.905, 17.966], [8.746, 1.404, 10.822], [3.37, 7.571, 11.23], [3.798, 2.827, 8.383], [10.419, 5.594, 7.633], [8.931, 3.667, 6.102], [3.517, 6.931, 6.135], [3.704, 7.139, 12.748], [4.945, 1.12, 10.289], [3.746, 2.131, 9.894], [7.511, 4.376, 12.153], [5.908, 9.203, 10.973], [2.628, 7.058, 8.718], [5.298, 7.05, 7.959], [6.586, 6.3, 8.551], [7.88, 7.036, 14.807], [7.691, 7.498, 8.616], [8.826, 6.06, 10.511], [1.378, 5.684, 6.955], [0.199, 8.471, 11.425], [6.336, 8.408, 12.328], [8.842, 2.794, 10.011], [10.213, 0.82, 10.534], [4.754, 1.205, 6.442], [3.985, 2.627, 6.778], [7.564, 0.513, 10.222], [0.885, 7.089, 10.919], [5.816, 10.239, 8.412], [1.142, 0.468, 6.224], [5.013, 7.974, 13.187], [9.658, 3.0, 8.664], [7.45, 9.206, 13.189], [2.437, 2.69, 6.23], [4.523, 8.761, 18.453], [10.167, 6.987, 8.41], [7.422, 5.68, 11.204], [3.941, 3.224, 11.077], [10.126, 8.457, 12.915], [7.506, 3.908, 5.316], [1.347, 9.598, 11.201], [6.054, -0.005, 9.987], [3.308, 9.922, 7.534], [9.816, 3.862, 13.472], [5.055, 7.336, 6.372], [1.146, 0.232, 10.058], [9.048, 7.326, 9.505], [6.333, 5.598, 9.999], [8.45, 1.844, 12.346], [9.432, 8.625, 10.38], [3.078, 4.412, 11.726], [1.452, 8.335, 6.63], [1.031, 9.946, 8.63], [2.331, 6.778, 10.262], [2.336, 1.324, 10.05], [5.306, 8.948, 6.148], [2.541, 5.202, 10.433], [6.985, 6.943, 12.085], [5.923, 6.235, 5.506], [10.247, 4.506, 8.816], [1.723, 9.815, 7.209], [6.281, 4.722, 6.077], [6.855, 5.044, 7.567], [4.933, 3.802, 6.149], [8.547, 2.899, 7.485], [9.44, 5.187, 6.412], [0.447, 2.175, 8.079], [0.943, 2.064, 6.509], [4.836, 10.209, 7.106], [8.37, 3.306, 13.048], [6.525, 0.809, 18.942], [8.014, 2.506, 17.41], [9.681, 0.887, 21.753], [0.919, 5.903, 25.823], [0.914, 8.345, 25.884], [9.668, 1.957, 25.462], [2.664, 5.952, 23.864], [4.414, 5.902, 25.821], [2.666, 0.705, 23.88], [2.665, 7.198, 25.453], [2.679, 0.93, 21.655], [6.514, 7.863, 21.048], [9.665, 8.677, 24.071], [7.987, -0.418, 21.954], [6.168, 1.957, 25.462], [2.696, 9.731, 20.462], [6.052, 1.107, 21.826], [10.343, 2.849, 15.888], [0.927, 8.643, 20.712], [6.162, 5.956, 23.863], [2.347, 4.738, 20.034], [0.918, 4.54, 24.346], [2.666, 3.423, 24.065], [7.916, 8.345, 25.886], [0.916, 3.102, 25.881], [7.938, 2.207, 22.122], [9.665, 7.201, 25.454], [2.014, 1.839, 19.883], [1.016, 7.237, 22.095], [8.956, 9.529, 15.528], [5.947, 8.568, 16.001], [4.563, -0.433, 22.232], [9.828, 6.029, 21.788], [4.416, 9.792, 24.362], [9.968, 9.997, 20.09], [9.668, 5.953, 23.867], [0.916, 3.347, 20.616], [7.917, 9.793, 24.364], [6.167, 3.428, 24.067], [7.917, 0.66, 25.839], [2.666, 1.955, 25.462], [0.916, 9.792, 24.363], [9.67, 3.423, 24.063], [7.919, 4.539, 24.344], [0.919, 0.658, 25.839], [4.414, 8.343, 25.882], [8.039, 3.571, 20.611], [4.417, 0.657, 25.838], [6.595, 4.786, 20.106], [4.366, 4.84, 22.225], [7.963, 5.051, 22.194], [6.724, 2.073, 19.917], [6.167, 8.681, 24.075], [7.919, 3.102, 25.877], [6.166, 0.709, 23.88], [6.165, 7.199, 25.453], [2.088, 7.286, 19.663], [7.986, 8.981, 20.162], [9.769, 4.704, 20.267], [4.416, 4.539, 24.346], [2.665, 8.678, 24.071], [9.415, 7.602, 20.614], [9.667, 0.704, 23.881], [0.963, 4.736, 22.219], [7.914, 5.905, 25.817], [4.356, 2.027, 21.685], [4.499, 8.692, 20.67], [4.552, 6.47, 19.953], [7.838, -0.026, 18.566], [4.415, 3.1, 25.878], [5.956, 5.941, 21.57], [3.235, 5.901, 18.67], [2.741, 6.007, 21.743], [-0.058, 7.281, 15.186], [7.289, 7.827, 18.424], [0.842, 10.028, 22.241], [8.446, 5.029, 16.394], [5.711, 5.277, 14.969], [1.514, 1.667, 14.188], [0.181, 0.832, 17.989], [1.623, 7.616, 15.53], [8.619, 3.364, 16.046], [8.783, 8.384, 14.313], [1.077, 3.272, 14.198], [0.918, 2.072, 22.157], [4.126, 2.391, 17.127], [5.747, 7.864, 17.545], [2.195, 6.597, 16.839], [2.602, 7.371, 13.904], [4.96, 6.241, 17.192], [7.546, 3.131, 14.46], [1.678, 9.218, 16.059], [2.057, 4.212, 15.225], [5.386, 1.19, 17.831], [9.704, 2.209, 20.113], [5.91, -0.218, 20.107], [2.649, 1.574, 16.838], [3.963, 5.484, 12.663], [4.062, 7.461, 22.125], [1.846, 3.842, 12.561], [4.816, 2.904, 15.601]]}, "run_times": ["melt and quench of 2 cells with the learned potential PET-MAD, 64 runs (172 atoms): 2,215 to 5,011 s each on 4 vCPUs (AMD EPYC, Intel Xeon).", "r²SCAN relaxation, 128 runs (172 atoms): 112 to 2,247 s each on 16 vCPUs (AMD EPYC, Intel Xeon).", "HSE06 single point, 4 runs (172 atoms): 556 to 752 s each on 16 vCPUs (AMD EPYC, Intel Xeon)."]}